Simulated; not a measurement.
{"formula": "TaOI2", "space_group": "C2/m", "property": "electronic permittivity and Born charges", "method": {"name": "HSE06 perturbation theory, with the ions held, on the structure from r²SCAN+rVV10", "program": "dft", "known_error": "In our tests of HSE06 on 19 crystals without moments, the electronic permittivity was typically 2% from the measured one, and at worst 35% too low."}, "notes": ["The indices and the reflectance, at normal incidence, hold well below the gap and above the vibrations, and the polarisability is by Clausius and Mossotti's relation. A single permittivity is a mean over directions, and the single index and the reflectance follow from the mean electronic permittivity. The principal indices are listed lowest first, and the birefringence is their spread.", "Tensors have x along a and y in the plane of a and b, and a Born tensor is that of the atom at its site's listed position, with a row for each direction of the field. An element's sites are numbered in the structure's order.", "The structure's stability wasn't tested in HSE06.", "The values leave out spin–orbit coupling.", "The remaining notes are on the crystal's structure and ground state.", "The gap of a halide in r²SCAN+rVV10 is typically 25 to 35% too narrow, by our tests."], "caution": "Some of these results are doubtful; see the notes after them.", "values": {"electronic_permittivity": 6.09, "refractive_index": 2.47, "principal_refractive_indices": [2.239, 2.363, 2.767], "birefringence": 0.528, "reflectance_below_the_gap": 0.179, "electronic_polarisability_Å3_per_formula_unit": 16.1, "electronic_permittivity_tensor": [[5.19, 0, -0.66], [0, 5.59, 0], [-0.66, 0, 7.48]], "born_charges_e": [{"site": "Ta", "mean": 5.04, "tensor": [[2.55, 0, -0.34], [0, 8.82, 0], [-0.36, 0, 3.74]]}, {"site": "O", "mean": -3.73, "tensor": [[-1.06, 0, 0.15], [0, -8.54, 0], [0.16, 0, -1.59]]}, {"site": "I1", "mean": -0.85, "tensor": [[-0.63, 0, 0.27], [0, -0.23, 0], [0.28, 0, -1.7]]}, {"site": "I2", "mean": -0.45, "tensor": [[-0.86, 0, -0.08], [0, -0.05, 0], [-0.08, 0, -0.45]]}]}, "structure": {"cell": {"a": 15.443, "b": 3.864, "c": 7.461, "beta": 105.29}, "sites": [["Ta", "4i", 0.0004, 0, 0.2945], ["O", "4i", 0.5007, 0, 0.2874], ["I", "4i", 0.1263, 0, 0.0679], ["I", "4i", 0.1547, 0, 0.5863]], "relaxed_in": "r²SCAN+rVV10", "starting_structure": "a measured one from the Crystallography Open Database"}, "ground_state": {"method": "r²SCAN+rVV10", "program": "dft", "energy_above_hull_meV_per_atom": 0, "magnetic_order": "none"}, "notes_on_the_results": {"notes": ["Light that passes straight through the layers has indices of 2.363 and 2.767, which differ by 0.404.", "Where the gap without exact exchange is narrow or closed, as it is here, HSE06's electronic permittivity can be far off."]}, "run_times": {"this_property": ["HSE06 single point (8 atoms, 36 k-points): 14 s on 16 vCPUs (AMD EPYC).", "HSE06 DFPT permittivity and Born charges with their ground state (8 atoms, 36 k-points, further k-points of its own for the field's response): 2.0 min on 16 vCPUs (AMD EPYC).", "Together these used 35 vCPU-minutes."]}}